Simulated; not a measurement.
{"formula": "Mg8Co", "space_group": "I4/mmm", "property": "magnetic moments under pressure", "method": {"name": "r²SCAN, from cells of slightly less and more volume with the shape and atoms relaxed, at 0 K", "program": "dft", "known_error": "In our tests of r²SCAN on three strongly magnetic metals, the net moment's fall with pressure was within 12% of the measured one in two of them, but three times too small in YFe₂, and in 29 crystals whose d ln m/d ln V was 1 or more, another meta-GGA found no magnetic order in half, and typically differed by a factor of two in the rest."}, "notes": ["The remaining notes are on the crystal's structure and ground state.", "r²SCAN puts the magnetic metals Cr, Fe and Co too low in energy beside many of their compounds, so one that has been made can seem unstable, most of all where that element is among its competing phases.", "r²SCAN can give a metal moments that are too large, or that the real one lacks, and can choose the wrong order."], "structure": {"cell": {"a": 10.344, "c": 3.453}, "sites": [["Mg", "8h", 0.3513, 0.3513, 0], ["Mg", "8i", 0.3318, 0, 0], ["Co", "2a", 0, 0, 0]], "relaxed_in": "r²SCAN", "starting_structure": "a calculated one from the Alexandria database"}, "values": {"log_moment_slope_with_log_volume": 0.58, "hydrostatic_bulk_modulus_GPa": 41.0}, "ground_state": {"method": "r²SCAN", "program": "dft", "energy_above_hull_meV_per_atom": 89, "magnetic_order": "antiferromagnetic"}, "notes_on_the_results": {"notes": ["With 2% less and more volume (steps of 0.02 in ln V), and the shape and atoms relaxed, in the same magnetic order, the pressure changes by +0.85 and −0.79 GPa, which is a bulk modulus of 41.0 GPa. Each 1% of volume changes a by 0.40% and c by 0.20%.", "The integral of the spin density's size, which is 0.25 μB per atom, changes by −1.19% when squeezed and by +1.11% when stretched, so d ln m/d ln V is 0.58."]}, "run_times": {"this_property": ["r²SCAN relaxation in a fixed cell, 7 runs (18 atoms, 252 k-points, spin-polarised): from 13 s (1 step) to 31 s (3 steps) on 16 vCPUs, summing to 2.5 min."]}}